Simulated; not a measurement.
{"title": "The residual resistivity of Al (fcc) with H between the sites, 12.0 for each 100 of all its sites", "composition, at.%": {"Al": 89.3, "H": 10.7}, "the perfect crystal": "Al (fcc), Fm-3m (225)", "series": ["The residual resistivity of Al (fcc) with H between the sites", "The residual resistivity of Al (fcc) with defects, about 12 for each 100 of all the crystal's sites", "The residual resistivity of conductors with H between the sites, about 12 for each 100 of all the crystal's sites"], "method": "The Kubo–Greenwood formula, summed by our own script on the levels and velocities of plane-wave PAW DFT in VASP 6.6.1, in r²SCAN, PBEsol and LDA, all on structures that PBEsol relaxed at 400 eV on 2×2×2 k-points. Each method has one self-consistent run on each cell, on 8 other inequivalent k-points, at 400 eV, with a Gaussian smearing of 0.1 eV and the PBE PAW datasets H and Al. The runs have no spin, and no moments were tried. A periodic cell conducts perfectly by itself, so each one's conductivity, as a mean over directions, was summed with an added scattering rate η of 0.1 to 0.5 eV (a Lorentzian's half width), and fitted to 1/(ρ + aη) + cη. The result is the cells' mean ρ, and the extrapolation is our own. The atoms are at rest, so it leaves out phonons, as well as grain boundaries, surfaces, spin–orbit coupling and localisation beyond the cell.", "structures found by": "Three supercells of different shapes each had 208 Al sites. In each, 25 H atoms were put at random, but at least 2.1 Å apart, on images of one place. That place is the lowest that the learned potential PET-MAD found for a lone one, by relaxing it from 3 holes and points between neighbours. Each cell was shaken and relaxed on PET-MAD, and PBEsol then relaxed its atoms and its cell. The disorder is frozen in, and wasn't annealed. We didn't calculate whether the crystal would hold so much, or would hold it in this form, so a real film may instead have other defects, clusters or a second phase.", "our tests": "We compared about 680 of our results with about 3 defects for each 100 sites, in PBEsol, with the dilute limit by another method and program, which they needn't match exactly. In hosts with ample carriers, about 530 defects with no spin gave a median of 0.99 times that limit, with four fifths between 0.78 and 1.22 times, and all between 0.3 and 2.5. Another 70 weak scatterers, whose limit is under 5 µΩ·cm, gave 0.8 to 2.3 times, and 34 that were run with spin 0.2 to 1.9. In semimetals and other hosts with few carriers, 46 gave 0.1 to 3.3 times. That leaves out the cases that we call unresolved and ten whose guests lay in another place, and no larger amount was compared. The functionals share these errors, so their spread is no bound on them.", "lab check": "This method narrowly passed its lab check on crystals. r²SCAN (or PBEsol, for three with moments) was off by a factor of 1.32 on average, where our limit for passing is 1.35, against the measured residual resistivities of 21 crystals with 2 to 26% of vacancies or solutes. It gave 0.6 to 1.3 times the measured value, but 3.5 times for one nitride whose perfect crystal is unstable. It put in the right order all ten pairs that differ only in amount, and whose measured values differ by over 20%. None had interstitials or exchanged atoms, and none was of NiAl, TiN, Ru, Mo, Rh or Ir.", "results": {"r²SCAN": {"the residual resistivity, in µΩ·cm": 9.0, "the same from each cell alone, µΩ·cm": [7.7, 9.4, 10], "the same from η of 0.2 to 0.6 eV, µΩ·cm": 9.7, "the same for the perfect crystal, which should give zero, µΩ·cm": 0.0, "states at the Fermi level, per eV and atom": 0.35, "the perfect crystal's states there": 0.41}, "PBEsol": {"the residual resistivity, in µΩ·cm": 7.5, "the same from each cell alone, µΩ·cm": [6.9, 7.5, 8.1], "the same from η of 0.2 to 0.6 eV, µΩ·cm": 8.0, "the same for the perfect crystal, which should give zero, µΩ·cm": 0.1, "states at the Fermi level, per eV and atom": 0.38, "the perfect crystal's states there": 0.43}, "LDA": {"the residual resistivity, in µΩ·cm": 7.1, "the same from each cell alone, µΩ·cm": [6.7, 7.1, 7.5], "the same from η of 0.2 to 0.6 eV, µΩ·cm": 7.6, "the same for the perfect crystal, which should give zero, µΩ·cm": 0.1, "states at the Fermi level, per eV and atom": 0.38, "the perfect crystal's states there": 0.42}}, "the methods' range, as % of their mean": 24, "the resistivity over the number of defects for each 100 of all the sites, µΩ·cm": {"r²SCAN": 0.75, "PBEsol": 0.62, "LDA": 0.59}, "each element's rough share of the states at the Fermi level within the atoms' spheres, in r²SCAN, %": {"Al": 98, "H": 2}, "the relaxed cells, in PBEsol": {"density, g/cm³": 2.69, "the perfect crystal's density, g/cm³": 2.76, "swelling over the perfect crystal with as many sites, % by volume (unsure by 0.5 points or more)": 3.1, "a guest's mean number of host atoms within 1.25 times its distance from the second nearest": {"Al": 4.0}, "the largest principal strain of any cell against the perfect crystal, at equal volumes, % (unsure by up to 2 points)": 1.3, "rms move of the atoms from their sites, Å": 0.11, "shortest and typical distance from an atom of the first element to the nearest of the second, Å": {"H–H": [1.93, 3.08], "H–Al": [1.81, 1.86], "Al–Al": [2.68, 2.78]}}, "the first cell": {"vectors, Å": [[3.985, -10.052, 10.1], [4.135, -8.182, -12.32], [14.154, 6.059, -0.056]], "atoms, Å": [["H", 15.16, -9.09, 0.89], ["H", 2.98, -5.07, -7.23], ["H", 13.24, 3.18, -1.0], ["H", 15.15, -4.98, 5.0], ["H", 15.21, -11.13, -3.22], ["H", 9.27, -7.2, -5.18], ["H", 9.1, -5.05, -1.11], ["H", 5.1, -3.11, -5.18], ["H", 9.11, -15.16, 0.79], ["H", 16.33, -10.31, -0.04], ["H", 5.04, -11.15, 2.97], ["H", 11.09, 0.96, -1.03], ["H", 17.11, -4.97, 6.97], ["H", 11.14, -1.07, -1.13], ["H", 13.15, -3.2, -7.22], ["H", 11.12, 0.96, -3.1], ["H", 11.21, -9.13, -5.26], ["H", 7.17, -9.25, -7.26], ["H", 17.24, -3.18, -7.31], ["H", 5.17, -9.24, -3.14], ["H", 15.07, -9.15, 5.02], ["H", 19.35, -9.04, 0.97], ["H", 7.16, -15.28, -3.22], ["H", 9.13, -5.03, 4.99], ["H", 17.18, -0.91, -5.25], ["Al", 18.23, -4.17, -10.37], ["Al", 18.23, -6.17, -8.32], ["Al", 18.27, -8.17, -6.3], ["Al", 16.29, -12.23, -4.26], ["Al", 18.22, -10.1, -4.2], ["Al", 20.23, -8.11, -4.34], ["Al", 16.15, -14.18, -2.24], ["Al", 18.11, -12.15, -2.15], ["Al", 20.15, -10.21, -2.15], ["Al", 12.17, -6.21, -10.33], ["Al", 14.12, -4.15, -10.28], ["Al", 16.24, -2.18, -10.31], ["Al", 10.17, -10.22, -8.34], ["Al", 12.22, -8.21, -8.35], ["Al", 14.17, -6.21, -8.3], ["Al", 16.14, -4.25, -8.37], ["Al", 10.24, -12.24, -6.27], ["Al", 12.26, -10.26, -6.41], ["Al", 14.19, -8.13, -6.28], ["Al", 16.29, -6.16, -6.26], ["Al", 18.37, -4.18, -6.2], ["Al", 10.16, -14.25, -4.24], ["Al", 12.21, -12.16, -4.28], ["Al", 14.11, -10.04, -4.3], ["Al", 16.23, -8.13, -4.22], ["Al", 18.27, -6.14, -4.21], ["Al", 10.12, -16.25, -2.25], ["Al", 12.16, -14.22, -2.28], ["Al", 14.1, -12.23, -2.16], ["Al", 16.25, -10.04, -2.12], ["Al", 18.3, -8.1, -2.17], ["Al", 16.12, -12.22, -0.15], ["Al", 18.22, -10.15, -0.14], ["Al", 6.25, -14.15, -0.22], ["Al", 6.15, -8.19, -10.34], ["Al", 8.16, -6.16, -10.36], ["Al", 10.13, -4.18, -10.32], ["Al", 6.06, -10.27, -8.36], ["Al", 8.21, -8.15, -8.38], ["Al", 10.14, -6.16, -8.3], ["Al", 12.09, -4.25, -8.32], ["Al", 14.25, -2.11, -8.32], ["Al", 16.34, -0.32, -8.29], ["Al", 6.18, -12.24, -6.3], ["Al", 8.29, -10.29, -6.2], ["Al", 10.19, -8.2, -6.46], ["Al", 12.16, -6.16, -6.24], ["Al", 14.29, -4.25, -6.19], ["Al", 16.11, -2.14, -6.25], ["Al", 8.19, -12.29, -4.22], ["Al", 10.12, -10.22, -4.15], ["Al", 12.21, -7.99, -4.12], ["Al", 14.26, -6.12, -4.17], ["Al", 16.31, -4.1, -4.21], ["Al", 8.24, -14.15, -2.15], ["Al", 10.2, -12.14, -2.21], ["Al", 12.16, -10.12, -2.24], ["Al", 14.23, -8.13, -2.13], ["Al", 16.24, -6.12, -2.17], ["Al", 18.18, -4.16, -2.09], ["Al", 8.06, -16.31, -0.27], ["Al", 10.24, -14.12, -0.24], ["Al", 12.14, -12.16, -0.17], ["Al", 14.09, -10.21, -0.23], ["Al", 16.32, -7.99, -0.14], ["Al", 18.28, -6.09, -0.12], ["Al", 14.17, -12.18, 1.85], ["Al", 16.25, -10.2, 2.0], ["Al", 18.13, -8.02, 2.0], ["Al", 4.26, -8.14, -8.29], ["Al", 6.25, -6.22, -8.28], ["Al", 8.18, -4.13, -8.29], ["Al", 6.1, -8.15, -6.12], ["Al", 8.12, -6.14, -6.26], ["Al", 10.16, -4.13, -6.21], ["Al", 12.12, -2.06, -6.11], ["Al", 14.23, -0.06, -6.18], ["Al", 6.24, -10.32, -4.27], ["Al", 8.07, -8.25, -4.16], ["Al", 10.23, -6.0, -4.09], ["Al", 12.25, -4.11, -4.22], ["Al", 14.27, -2.15, -4.2], ["Al", 16.07, 0.02, -4.05], ["Al", 6.15, -12.18, -2.18], ["Al", 8.11, -10.15, -2.15], ["Al", 10.15, -8.09, -2.18], ["Al", 12.2, -6.06, -2.09], ["Al", 14.25, -4.11, -2.15], ["Al", 16.23, -2.07, -2.16], ["Al", 8.18, -12.1, -0.18], ["Al", 10.14, -10.1, -0.17], ["Al", 12.2, -8.14, -0.14], ["Al", 14.2, -6.1, -0.1], ["Al", 16.17, -4.07, -0.12], ["Al", 8.14, -14.0, 1.88], ["Al", 10.14, -12.12, 1.86], ["Al", 12.13, -10.15, 1.85], ["Al", 14.09, -8.06, 1.97], ["Al", 16.16, -6.02, 1.94], ["Al", 18.18, -3.97, 1.81], ["Al", 14.06, -10.18, 3.84], ["Al", 16.13, -8.07, 3.91], ["Al", 18.05, -6.08, 4.05], ["Al", 4.29, -6.1, -6.28], ["Al", 6.21, -4.15, -6.31], ["Al", 8.12, -2.12, -6.2], ["Al", 4.07, -8.13, -4.16], ["Al", 6.09, -6.12, -4.17], ["Al", 8.14, -4.1, -4.18], ["Al", 10.14, -2.03, -4.16], ["Al", 12.33, -0.17, -4.11], ["Al", 14.14, 1.99, -4.07], ["Al", 6.14, -8.06, -2.04], ["Al", 8.1, -6.15, -2.24], ["Al", 10.24, -3.97, -2.18], ["Al", 12.29, -2.12, -2.18], ["Al", 14.17, -0.02, -2.02], ["Al", 6.11, -10.11, -0.12], ["Al", 8.14, -8.07, -0.11], ["Al", 10.21, -6.15, -0.06], ["Al", 12.14, -4.05, -0.09], ["Al", 14.19, -2.07, -0.09], ["Al", 16.23, -0.04, -0.11], ["Al", 6.12, -12.19, 1.81], ["Al", 8.1, -10.09, 1.87], ["Al", 10.14, -8.15, 1.9], ["Al", 12.14, -6.07, 1.9], ["Al", 14.16, -4.05, 1.95], ["Al", 16.19, -1.99, 1.89], ["Al", 8.0, -12.03, 3.86], ["Al", 10.09, -10.13, 3.92], ["Al", 12.08, -8.13, 3.92], ["Al", 14.05, -6.1, 3.91], ["Al", 16.26, -3.94, 3.87], ["Al", 13.92, -7.96, 5.99], ["Al", 16.08, -6.22, 6.01], ["Al", 18.28, -3.96, 5.83], ["Al", 20.1, -7.99, 4.0], ["Al", 3.99, -4.18, -4.11], ["Al", 6.17, -2.03, -4.08], ["Al", 8.09, -0.03, -4.18], ["Al", 4.07, -6.13, -2.11], ["Al", 6.08, -4.11, -2.14], ["Al", 8.09, -2.12, -2.07], ["Al", 9.89, -0.08, -2.15], ["Al", 12.24, 2.03, -2.06], ["Al", 14.38, 4.07, -2.16], ["Al", 4.08, -8.09, -0.1], ["Al", 6.1, -6.06, -0.08], ["Al", 7.99, -4.0, 0.0], ["Al", 10.05, -2.11, 0.0], ["Al", 12.27, -0.03, 0.07], ["Al", 14.25, 1.93, 0.04], ["Al", 6.1, -8.06, 1.91], ["Al", 8.11, -6.07, 1.93], ["Al", 10.1, -4.08, 1.95], ["Al", 12.14, -2.06, 1.97], ["Al", 14.2, -0.04, 2.03], ["Al", 6.16, -9.98, 3.97], ["Al", 8.13, -8.03, 3.96], ["Al", 10.18, -6.13, 3.88], ["Al", 12.13, -4.03, 4.0], ["Al", 14.16, -2.04, 4.02], ["Al", 16.19, -0.02, 3.98], ["Al", 6.08, -12.06, 5.96], ["Al", 8.13, -10.09, 5.98], ["Al", 10.08, -8.04, 5.99], ["Al", 12.06, -6.0, 5.99], ["Al", 14.07, -3.93, 6.11], ["Al", 16.18, -2.03, 6.01], ["Al", 12.05, -8.01, 8.04], ["Al", 14.13, -6.04, 8.05], ["Al", 16.02, -3.95, 8.14], ["Al", 2.05, -4.06, -2.02], ["Al", 4.09, -2.08, -2.12], ["Al", 6.11, -0.01, -2.08], ["Al", 4.06, -4.06, -0.07], ["Al", 6.03, -2.02, -0.06], ["Al", 8.08, -0.02, -0.05], ["Al", 10.01, 2.07, 0.01], ["Al", 11.97, 4.1, 0.04], ["Al", 4.07, -6.06, 1.95], ["Al", 6.0, -4.03, 1.96], ["Al", 8.05, -1.99, 1.97], ["Al", 10.12, -0.02, 1.94], ["Al", 12.08, 2.0, 1.95], ["Al", 4.09, -8.02, 3.94], ["Al", 6.08, -6.04, 3.99], ["Al", 8.02, -4.01, 3.88], ["Al", 10.12, -2.04, 3.96], ["Al", 12.1, -0.01, 4.0], ["Al", 6.1, -8.05, 6.0], ["Al", 8.03, -6.09, 6.09], ["Al", 10.19, -3.93, 6.1], ["Al", 12.1, -1.93, 6.06], ["Al", 6.12, -10.08, 8.0], ["Al", 8.07, -8.08, 8.05], ["Al", 10.06, -6.0, 8.04], ["Al", 2.04, -2.04, -0.01], ["Al", 4.04, -0.03, -0.05], ["Al", 6.05, 2.0, -0.04], ["Al", 2.05, -4.08, 2.01], ["Al", 4.01, -2.03, 1.99], ["Al", 6.05, -0.01, 1.97], ["Al", 4.05, -4.04, 4.03], ["Al", 4.04, -6.08, 6.04], ["Al", 4.08, -8.17, 7.96], ["Al", 18.11, -4.04, 9.99]]}, "run_times": ["relaxations with the learned potential PET-MAD, and not DFT, 5 runs (59 to 233 atoms): 27 to 105 s each on 4 vCPUs (AMD EPYC).", "PBEsol relaxation, in VASP, 4 runs (208 to 233 atoms): 243 to 1,498 s each on 32 vCPUs (AMD EPYC, Intel Xeon).", "r²SCAN single point with optical matrix elements, in VASP, 6 runs (208 to 233 atoms): 614 to 1,821 s each on 32 vCPUs (AMD EPYC, Intel Xeon).", "PBEsol single point with optical matrix elements, in VASP, 6 runs (208 to 233 atoms): 307 to 985 s each on 32 vCPUs (AMD EPYC, Intel Xeon).", "LDA single point with optical matrix elements, in VASP, 6 runs (208 to 233 atoms): 200 to 846 s each on 32 vCPUs (AMD EPYC, Intel Xeon)."]}